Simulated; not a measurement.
{"formula": "ErMnO3", "space_group": "Pnma", "property": "lattice thermal conductivity", "of": {"temperature_K": 600}, "method": {"name": "the phonons' Boltzmann equation with three-phonon, four-phonon and isotope scattering but none by spins, and wave-like tunnelling between branches, on forces from r²SCAN+U", "program": "Our DFT code, phono3py 4.13 and FourPhonon 1.3, with our own scripts for the force constants", "known_error": "In our test of r²SCAN near 300 K on 7 crystals with such strongly damped phonons, it was typically a factor of 1.4 from the measured value, and mostly too low. None of those was a metal or a magnet, or held hydrogen."}, "notes": ["The crystal is taken as perfectly ordered, and any mixing of its elements on one kind of site, as in a solid solution, would usually lower the conductivity, and greatly if their masses differ widely.", "The conductivity is a mean over directions, for the perfect lattice as it is at 0 K, whether or not that survives to this temperature.", "The force constants were fitted to the forces in 70 randomly displaced supercells, with Born charges found by perturbation theory in our DFT code with PBEsol+U, on the crystal as relaxed in that, with a U of 3.9 eV on Mn.", "The forces are those of the ferromagnetic state that was calculated, at 0 K. Heat that the spins carry is left out, and so is their scattering of phonons. That scattering would lower the lattice's part, above all where the spins are disordered. In our test at 300 K, MnF₂, MnO and MnTe, and NiO and Fe₂O₃ with a U, came out at 0.7 to 1.4 times their measured conductivities, but Cr₂O₃ at 3.4 times.", "The strongest bonds set the cubic forces' share, which says little of a loosely held atom.", "The carriers' medians are weighted by the heat that each mode carries, and that of the free path needn't be the product of the other two. These medians follow whichever modes still carry the heat, so more scattering can raise them.", "Branches are counted from the lowest at each wavevector.", "The phonons' mesh has 315 wavevectors, and a listed mode's share of the heat is that of all its equivalent wavevectors together. The modes nearest Γ also stand for the longer waves that the mesh misses, so their shares, and those of the lowest frequencies, depend on the mesh.", "Tunnelling between branches is in the conductivity, and is left out of the shares of the heat and of the medians.", "The 4f levels of Er, which scatter phonons and hold heat in a real crystal, are left out.", "The heat capacity and the diffusivity too are the vibrations' alone.", "Wavevectors q are in the reciprocal axes of the conventional cell.", "Our tests of these vibrations against measurement had no crystal with a partly filled 4f shell in the core.", "The remaining notes are on the crystal's structure and ground state.", "A real form can lie above another if it is made at high pressure or temperature. DFT can also misrank two forms, as r²SCAN puts rutile above anatase, and hcp Co above bcc.", "Er is calculated as trivalent, with its 4f electrons held in the core, so their moment and levels are left out. Its PAW file is pslibrary's, regenerated with an added f projector that was set by agreement with VASP.", "In our tests on oxides, the gap in r²SCAN with a U missed measured ones by 0.5 eV on average, and was about as often too wide as too narrow.", "r²SCAN+U can choose the wrong magnetic order, or give one to a crystal that really has none."], "caution": "Some of these results are doubtful; see the notes after them.", "values": {"conductivity_W_per_m_K": 2.8, "conductivity_by_axis_W_per_m_K": {"a": 2.5, "b": 3.1, "c": 2.8}, "isotopically_pure_conductivity_W_per_m_K": 2.8, "conductivity_in_100_nm_grains_W_per_m_K": 2.4, "conductivity_by_axis_within_one_100_nm_grain_W_per_m_K": {"a": 2.1, "b": 2.8, "c": 2.3}, "frequency_below_which_heat_is_carried_in_100_nm_grains_cm-1": {"50%": 78, "90%": 460}, "percent_of_heat_by_the_lowest_three_branches_in_100_nm_grains": 54, "lattice_thermal_diffusivity_mm2_per_s": 0.79, "isochoric_heat_capacity_MJ_per_m3_K": 3.49, "heat_carriers": {"median_free_path_nm": 9.4, "median_speed_km_per_s": 2.7, "median_lifetime_ps": 3.6, "percent_of_heat_capacity_that_carries_half_the_heat": 0.86}, "frequency_below_which_heat_is_carried_cm-1": {"50%": 66, "90%": 430}, "percent_of_heat_by_frequency_cm-1": {"0 to 100": 65, "100 to 200": 10, "200 to 300": 7, "300 to 400": 5, "400 to 500": 6, "500 to 600": 4, "over 600": 2}, "percent_of_heat_by_branch": {"1": 20, "2": 20, "3": 21, "4": 2, "5": 1, "6": 1, "7 to 60": 34}, "modes_that_carry_the_most_heat": [{"branch": 3, "at": "q = (0, 0, 1/9)", "equivalent_wavevectors": 2, "frequency_cm-1": 42, "speed_km_per_s": 5.7, "lifetime_ps": 20, "percent_of_heat": 5.2}, {"branch": 1, "at": "q = (1/7, 0, 1/9)", "equivalent_wavevectors": 4, "frequency_cm-1": 34, "speed_km_per_s": 3.0, "lifetime_ps": 26, "percent_of_heat": 3.9}, {"branch": 3, "at": "q = (1/7, 0, 0)", "equivalent_wavevectors": 2, "frequency_cm-1": 46, "speed_km_per_s": 5.4, "lifetime_ps": 12, "percent_of_heat": 3.6}, {"branch": 3, "at": "q = (0, 1/5, 0)", "equivalent_wavevectors": 2, "frequency_cm-1": 53, "speed_km_per_s": 5.3, "lifetime_ps": 7.8, "percent_of_heat": 2.6}, {"branch": 2, "at": "q = (1/7, 1/5, 1/9)", "equivalent_wavevectors": 8, "frequency_cm-1": 45, "speed_km_per_s": 2.9, "lifetime_ps": 9.2, "percent_of_heat": 2.5}, {"branch": 3, "at": "q = (0, 1/5, 1/9)", "equivalent_wavevectors": 4, "frequency_cm-1": 66, "speed_km_per_s": 5.1, "lifetime_ps": 5.2, "percent_of_heat": 2.5}, {"branch": 3, "at": "q = (1/7, 0, 1/9)", "equivalent_wavevectors": 4, "frequency_cm-1": 61, "speed_km_per_s": 5.1, "lifetime_ps": 5.1, "percent_of_heat": 2.3}, {"branch": 2, "at": "q = (1/7, 0, 0)", "equivalent_wavevectors": 2, "frequency_cm-1": 29, "speed_km_per_s": 3.5, "lifetime_ps": 18, "percent_of_heat": 2.2}], "heat_capacity_weighted_anharmonic_linewidth_percent_of_frequency": 4.5, "cubic_forces_at_classical_thermal_displacements_percent_of_harmonic": 21, "four_phonon_percent_of_heat_carrying_phonons_scattering": 14, "tunnelling_percent_of_conductivity": 23}, "structure": {"cell": {"a": 5.8, "b": 7.338, "c": 5.226}, "sites": [["Er", "4c", 0.0853, 0.25, 0.4809], ["Mn", "4a", 0, 0, 0], ["O", "4c", 0.4568, 0.25, 0.6209], ["O", "8d", 0.1719, 0.5568, 0.699]], "relaxed_in": "r²SCAN+U (U = 1.7 eV on Mn)", "starting_structure": "a calculated one from the Materials Project"}, "ground_state": {"method": "r²SCAN+U", "program": "our DFT code", "energy_above_hull_meV_per_atom": 21, "magnetic_order_without_4f_moments": "ferromagnetic"}, "notes_on_the_results": {"notes": ["The conductivity would be 13% higher without four-phonon scattering, and unchanged in the relaxation-time approximation.", "Our own correction for the longest sound waves, which phono3py's mesh samples poorly, gives 11% of the conductivity.", "The grains' walls are taken to scatter every phonon. The conductivity in grains includes 0.64 W/(m K) of tunnelling, which was calculated again with the walls' scattering added to the modes' widths. The values by axis within one grain include tunnelling.", "Tunnelling isn't calculated again for the mean values without four-phonon scattering and with one isotope of each element, but is held at 0.64 W/(m K).", "By the fitted force constants, the lowest optical mode at Γ is 79 cm⁻¹, moving the atoms mostly along b, with 84% of its kinetic energy on Er and 11% on Mn; and the lowest mode of the waves that double the cell, at q = (0, 1/2, 0), is 69 cm⁻¹, moving the atoms mostly along c, with 73% of its kinetic energy on Er, 14% on Mn and 13% on O. A mode can be low because its atoms are heavy, so these shares needn't show which atom is held most loosely.", "At 600 K its phonons are strongly damped. Heat then also shifts their frequencies, which is left out, and can change the value by a third or more.", "A separate calculation of its harmonic spectrum, by frozen waves, found no imaginary mode at its own wavevectors.", "The remaining notes are on the crystal's structure and ground state.", "The crystal lies 21 meV per atom above another structure of this formula, a measured one (COD 2200261) in space group P6_3cm.", "The gap depends on the magnetic order: on the k-points of the final runs in r²SCAN+U, an order with opposed spins at +3.9 meV per Mn has a gap about 0.8 eV wider than the given order's."]}, "run_times": {"this_property": ["Drawing of randomly displaced supercells: 3 s on 4 vCPUs (AMD EPYC).", "Our DFT code, r²SCAN+U single point, 74 runs (spin-polarised): from 28 s (60 atoms, 12 k-points) to 2.4 min (100 atoms, 18 k-points) on 16 vCPUs, summing to 74 min.", "Our DFT code, PBEsol+U single point, 5 runs (20 atoms, spin-polarised): from 11 s (24 k-points, light settings) to 64 s (180 k-points) on 4 vCPUs (AMD EPYC), summing to 2.3 min.", "Our DFT code, PBEsol+U single point (20 atoms, 192 k-points, spin-polarised): 22 s on 16 vCPUs (AMD EPYC).", "Our DFT code, PBEsol+U search for the lowest filling of the orbitals, 2 runs (20 atoms, 18 k-points, spin-polarised, light settings): 10 to 12 s each on 4 vCPUs (AMD EPYC).", "Our DFT code, PBEsol+U relaxation (20 atoms, 90 k-points, spin-polarised, 5 steps): 47 s on 16 vCPUs (AMD EPYC).", "Our DFT code, PBEsol+U single point with band energies, 3 runs (20 atoms, 180 k-points, spin-polarised): from 20 s (bands at 11 k-points) to 30 s (bands at 24 k-points) on 16 vCPUs, summing to 77 s.", "Our DFT code, PBEsol+U DFPT permittivity and Born charges with their ground state (20 atoms, 180 k-points, 720-point k-mesh for the field's response in a reduced basis, spin-polarised): 11 min on 16 vCPUs (AMD EPYC).", "phono3py and FourPhonon, phonon Boltzmann transport with three-phonon scattering and randomly sampled four-phonon processes, after a fit of force constants to given forces (20 atoms, 315 three-phonon q-points): 5.7 min on 16 vCPUs (AMD EPYC).", "Together these used 25 vCPU-hours."]}}